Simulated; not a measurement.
{"formula": "Ca2FeAuN", "space_group": "P4/mmm", "property": "optical response and colour of a metal", "method": {"name": "r²SCAN", "program": "dft", "known_error": "In our tests on 21 metals, its reflectance near 633 nm missed the measured one by 4 percentage points in the median, but by 19 to 28 in copper, TiN and AuAl₂, and in an earlier test by 38 in VN."}, "notes": ["The spectrum is that of independent particles, without local fields or spin–orbit coupling. The free electrons' damping isn't calculated, but taken as 0.1 eV. The transitions between bands are smeared by 0.1 eV, and their lifetimes, which would smooth peaks and dips, are left out.", "A reflectance is a flat surface's at normal incidence, and the colour is that of its mirror reflection in daylight. They and ε are means over polarisations. The film is free-standing and has that mean ε, and the sunlight is AM1.5G. The sphere is far smaller than the wavelength, and a value for a range is a mean over photon energy.", "r²SCAN puts the filled d bands of Au too high, so any transitions from them begin too low, in a true metal by some tenths of an eV. These are the figures of the magnetic order that is given, and can change much with that order. The plasma energy and colour can be far off if the moments are false.", "The lowest plasmon is taken as the first energy at which ε₁ rises through zero with an ε₂ under 2, or under 5 if that zero is sharp. The strongest peak of energy loss can lie far higher.", "The remaining notes are on the crystal's structure and ground state.", "r²SCAN can give a metal moments that are too large, or that the real one lacks, and can choose the wrong order.", "r²SCAN puts the magnetic metals Cr, Fe and Co too low in energy beside many of their compounds, so this crystal's energy above the hull may be too high."], "values": {"unscreened_plasma_energy_of_free_electrons_eV": 3.3, "least_unscreened_plasma_energy_over_polarisations_eV": 2.82, "polarisation_of_plasmon_and_onset": "along c", "lowest_plasmon_eV": 1.28, "interband_onset_eV": null, "width_of_clear_window_above_plasmon_eV": 0.0, "reflectance_percent": {"450 nm": 45, "550 nm": 51, "633 nm": 42, "650 nm": 41}, "permittivity_at_633_nm": {"ε1": 6.4, "ε2": 12}, "interband_ε2": {"0.5 eV": 15, "0.75 eV": 7.8, "1 eV": 10, "1.25 eV": 11, "1.5 eV": 13, "2 eV": 14, "3 eV": 6.8, "5 eV": 5.3}, "colour_CIELAB": {"L*": 76, "a*": -7, "b*": 3, "C*": 8}, "sunlight_absorbed_by_an_opaque_piece_percent": 52, "daylight_through_a_10_nm_film_percent": 29, "width_of_hyperbolic_range_eV": 0.0, "absorption_of_a_small_sphere_in_water_um2_per_um3": {"400 to 700 nm": 24, "700 to 1350 nm": 9.0}, "mean_interband_ε2_from_800_to_2500_nm": 10}, "structure": {"cell": {"a": 5.023, "c": 3.654}, "sites": [["Ca", "2e", 0, 0.5, 0.5], ["Fe", "1a", 0, 0, 0], ["Au", "1c", 0.5, 0.5, 0], ["N", "1b", 0, 0, 0.5]], "relaxed_in": "r²SCAN", "starting_structure": "a calculated one from the Alexandria database"}, "ground_state": {"method": "r²SCAN", "program": "dft", "energy_above_hull_meV_per_atom": 52, "magnetic_order": "antiferromagnetic"}, "notes_on_the_results": {"notes": ["The free electrons' plasma energy is 3.30 eV (2.8 across c and 4.1 along c). The plasmon is given for light polarised along c, where the crystal conducts best. With the transitions between bands, the lowest plasmon lies at 1.28 eV, where that polarisation's ε₁ rises through zero and ε₂, with the free electrons' part, is 2.4. With such a loss a zero counts only if its width is under a fifth of its energy, and this one's width is 0.15 eV, which depends on the assumed damping. By axis, the lowest plasmons are: none under 8 eV (a zero at 0.78 eV is too damped) across c and 1.28 eV along c.", "Up to 8 eV, the mean ε₂ of the transitions between bands has local peaks of 18 at 2.2 eV, 6.0 at 4.8 eV and 4.1 at 7.3 eV. For light polarised along c, the ε₂ of the transitions between bands is already over 1 at 0.3 eV, the lowest energy that is looked at, so no onset is given. It is over 1 at the plasmon, so no clear window, in which it would stay under 1, opens there.", "At 633 nm, depending on the polarisation, it reflects 42% across c and 40% along c, a contrast of 2 points.", "Between 0.5 and 5 eV, a small sphere of it in water absorbs with its most prominent peak at 1.19 eV, where its cross-section for each volume is 20 μm² per μm³ and ε is −3.2 + 2.6i for the polarisation that absorbs most. By 5 eV that cross-section has risen further, to 76. The sphere's plasmon needs ε₁ near −3.5 and a small ε₂.", "From 3.90 eV to 4.95 eV, ε₁ is negative for one polarisation and positive for another, and that is the widest of several such stretches. But to count as hyperbolic it has to be larger in size than ε₂ in both, and no such range is 0.05 eV wide. Within that stretch it comes nearest at 4.27 eV, where ε is 1.5 + 3.8i across c and −2.1 + 5.5i along c."]}, "run_times": {"this_property": ["r²SCAN single point with independent-particle optics (10 atoms, 8×8×8 k-mesh, 147 bands, k·p interpolation between the k-points, spin-polarised): 2.0 min on 16 vCPUs (Intel Xeon)."]}}